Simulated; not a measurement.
{"material": "amorphous Al₀.₆Ti₀.₄O₁.₇ on monolayer MoTe₂", "family": "amorphous insulators on monolayer channels", "design": {"channel": "MoTe2", "host": "Al", "guest": "Ti", "share": 0.4, "nitrogen": 0}, "what": "one cell of amorphous Al₀.₆Ti₀.₄O₁.₇", "formula": "Al26Ti17O73", "method": "Quenched from the melt with the learned potential PET-MAD, which also gave the vibrations, and relaxed with its cell in r²SCAN (our DFT code). The gap with vibrations is from one snapshot, so its difference from the gap at rest is noisy. A gap is at Γ. It passes over one filled level for every 20 anions, and up to as many empty ones that are spread over fewer than ten atoms. The optical permittivity is from r²SCAN in VASP.", "check_against_measurements": {"summary": "This method failed its check, against 20 barriers for holes by photoemission on MoS₂ and WS₂ of one or more layers. A change of insulator was 1.31 eV off (root mean square), where 0.5 was allowed and predicting no change gives 1.28. The values were 1.0 eV off, and the worst, one each of TiO₂ and ZnO, 2.5 eV. Three changes of channel on silica were 0.95 eV off, against 0.57. Six conduction edges by internal photoemission were from 0.4 eV too low to 1.4 eV too high. These figures are from before hydrogen was tethered to the anions in the melt. The channel's gap, which the barrier for electrons subtracts, is unchecked, as are the density, the permittivity and the bonds.", "properties": {}}, "caveats": ["By our own rule, a cell is partly crystallised if its cations' strongest Bragg peak is over half a perfect crystal's. Glassy ones have 0.15 to 0.4 of it, and some lie between.", "The hybrid's gaps of these glasses can miss those of real films by about 2 eV either way. Silica's is 9.9 eV against a measured 8.9 (Afanas'ev and Stesmans, 2000)."], "quench_ps": 14.1, "partly_crystallised": false, "density_g_cm3": 3.168, "optical_permittivity_zz": 3.46, "gap_ev": {"r2scan": 3.778, "hse06": 5.092, "dielectric_dependent_pbe0": 6.27, "dielectric_dependent_pbe0_with_vibrations": 5.916}, "cations": {"Al": {"anions_around": 4.577, "median_bond_angstrom": 1.799}, "Ti": {"anions_around": 5.118, "median_bond_angstrom": 1.912}}, "largest_force_left_ev_angstrom": 0.024, "structure_from_learned_potential": {"lattice_angstrom": [[11.324, 0.0, 0.0], [0.0, 11.324, 0.0], [0.0, 0.0, 11.324]], "sites_fractional": [["O", 0.2144, 0.9942, 0.3399], ["O", 0.7308, 0.5581, 0.1985], ["O", 0.1875, 0.6092, 0.5391], ["O", 0.1589, 0.878, 0.8469], ["O", 0.878, 0.1624, 0.42], ["O", 0.5513, 0.8087, 0.4921], ["O", 0.9608, 0.9983, 0.7529], ["Ti", 0.0877, 0.626, 0.184], ["O", 0.7433, 0.7238, 0.5688], ["O", 0.0851, 0.3764, 0.5051], ["O", 0.5472, 0.0565, 0.1251], ["O", 0.1705, 0.7617, 0.2017], ["O", 0.3513, 0.2357, 0.0553], ["O", 0.7043, 0.9461, 0.849], ["Al", 0.9652, 0.15, 0.8112], ["O", 0.447, 0.6211, 0.5738], ["Ti", 0.6, 0.6571, 0.6134], ["Al", 0.8353, 0.5163, 0.5763], ["O", 0.965, 0.9746, 0.2716], ["O", 0.3695, 0.6398, 0.28], ["O", 0.0305, 0.2343, 0.704], ["Ti", 0.4139, 0.8317, 0.5877], ["Ti", 0.1098, 0.8951, 0.2781], ["Al", 0.467, 0.569, 0.8621], ["Ti", 0.4421, 0.3591, 0.0514], ["O", 0.3808, 0.4617, 0.152], ["Al", 0.7333, 0.7131, 0.2256], ["O", 0.5303, 0.7991, 0.7153], ["O", 0.7234, 0.7757, 0.0838], ["Al", 0.4906, 0.1484, 0.573], ["Al", 0.8047, 0.994, 0.734], ["Al", 0.0962, 0.4997, 0.9531], ["O", 0.4126, 0.8044, 0.1529], ["O", 0.2694, 0.7563, 0.9808], ["Ti", 0.3029, 0.3561, 0.8039], ["O", 0.7297, 0.3442, 0.3663], ["Al", 0.9241, 0.7491, 0.4513], ["O", 0.8609, 0.9737, 0.0416], ["O", 0.438, 0.4133, 0.8903], ["O", 0.9456, 0.5958, 0.4999], ["Ti", 0.791, 0.8562, 0.969], ["O", 0.5463, 0.2048, 0.9437], ["Al", 0.9136, 0.2708, 0.0468], ["O", 0.8822, 0.7746, 0.8646], ["O", 0.8167, 0.3601, 0.1632], ["Al", 0.078, 0.9061, 0.7173], ["O", 0.5484, 0.4602, 0.3408], ["O", 0.1787, 0.3907, 0.8822], ["O", 0.719, 0.9556, 0.3703], ["Ti", 0.5625, 0.9558, 0.7481], ["Al", 0.6179, 0.3928, 0.4685], ["Al", 0.3997, 0.4892, 0.3061], ["Al", 0.0854, 0.5219, 0.46], ["O", 0.2767, 0.7541, 0.6767], ["O", 0.3258, 0.591, 0.7998], ["O", 0.3324, 0.1787, 0.5364], ["O", 0.4637, 0.9892, 0.8661], ["Ti", 0.2157, 0.0611, 0.4922], ["O", 0.9511, 0.6318, 0.0977], ["O", 0.3218, 0.0012, 0.0375], ["Al", 0.9597, 0.679, 0.7726], ["Al", 0.9754, 0.0462, 0.1144], ["O", 0.3127, 0.416, 0.4028], ["O", 0.943, 0.1878, 0.1786], ["O", 0.8598, 0.3655, 0.5712], ["O", 0.5849, 0.3329, 0.137], ["Al", 0.8741, 0.0084, 0.3939], ["Al", 0.1746, 0.7721, 0.5413], ["O", 0.0824, 0.5344, 0.307], ["O", 0.1025, 0.9545, 0.1017], ["O", 0.0896, 0.1371, 0.4907], ["O", 0.8102, 0.1487, 0.767], ["O", 0.5966, 0.5884, 0.7748], ["Ti", 0.6001, 0.0464, 0.3108], ["O", 0.5735, 0.1437, 0.7119], ["Al", 0.2236, 0.7198, 0.8318], ["O", 0.5942, 0.7321, 0.291], ["Ti", 0.6484, 0.1873, 0.0857], ["O", 0.3209, 0.8061, 0.4581], ["O", 0.698, 0.9637, 0.628], ["Ti", 0.9844, 0.2669, 0.5533], ["O", 0.9714, 0.4151, 0.0047], ["O", 0.6759, 0.5123, 0.5544], ["O", 0.1849, 0.5592, 0.0709], ["Ti", 0.4538, 0.7773, 0.3278], ["O", 0.754, 0.5297, 0.9583], ["Ti", 0.3471, 0.6604, 0.1013], ["O", 0.6919, 0.3673, 0.7802], ["O", 0.1711, 0.9378, 0.5951], ["Al", 0.7309, 0.5131, 0.8102], ["O", 0.4616, 0.9516, 0.2997], ["Al", 0.3081, 0.5838, 0.6373], ["O", 0.8479, 0.7398, 0.3202], ["O", 0.4442, 0.9888, 0.614], ["O", 0.307, 0.4178, 0.6503], ["O", 0.8548, 0.5656, 0.7283], ["O", 0.0745, 0.795, 0.4165], ["Al", 0.7116, 0.866, 0.5063], ["Al", 0.2043, 0.9012, 0.9976], ["Ti", 0.8442, 0.5128, 0.0817], ["Al", 0.3505, 0.3353, 0.522], ["O", 0.9929, 0.1616, 0.9617], ["Al", 0.4282, 0.9568, 0.1438], ["O", 0.088, 0.622, 0.8488], ["O", 0.0348, 0.7656, 0.663], ["Ti", 0.6723, 0.2223, 0.8189], ["O", 0.7652, 0.2232, 0.982], ["O", 0.714, 0.1505, 0.2318], ["O", 0.3224, 0.1953, 0.8157], ["Ti", 0.398, 0.1207, 0.9354], ["Al", 0.671, 0.4227, 0.2427], ["O", 0.8783, 0.8952, 0.5029], ["O", 0.4638, 0.6221, 0.0052], ["Al", 0.8331, 0.2425, 0.2905], ["O", 0.5077, 0.3147, 0.5464], ["O", 0.5603, 0.1245, 0.4349]]}, "structure_after_r2scan": {"lattice_angstrom": [[11.191, -0.404, 0.003], [-0.404, 11.478, 0.034], [0.003, 0.034, 10.961]], "sites_fractional": [["O", 0.2126, 0.0034, 0.3491], ["O", 0.7569, 0.5664, 0.2186], ["O", 0.1776, 0.6044, 0.5414], ["O", 0.1516, 0.8598, 0.8589], ["O", 0.8716, 0.1885, 0.4282], ["O", 0.5559, 0.8004, 0.4855], ["O", 0.9716, 0.9975, 0.7623], ["Ti", 0.1115, 0.6363, 0.1826], ["O", 0.7515, 0.7386, 0.593], ["O", 0.0663, 0.373, 0.4875], ["O", 0.5562, 0.0557, 0.1205], ["O", 0.1726, 0.7929, 0.1768], ["O", 0.3592, 0.2193, 0.055], ["O", 0.7225, 0.9345, 0.8311], ["Al", 0.9705, 0.1429, 0.8163], ["O", 0.4429, 0.6071, 0.569], ["Ti", 0.6, 0.6604, 0.6103], ["Al", 0.8293, 0.508, 0.5874], ["O", 0.9674, 0.9923, 0.2825], ["O", 0.3478, 0.6294, 0.2701], ["O", 0.0642, 0.2363, 0.7162], ["Ti", 0.4164, 0.8313, 0.5842], ["Ti", 0.1004, 0.9081, 0.276], ["Al", 0.4616, 0.5583, 0.8495], ["Ti", 0.4454, 0.3548, 0.0341], ["O", 0.3878, 0.4631, 0.1327], ["Al", 0.7313, 0.7153, 0.2464], ["O", 0.5226, 0.7955, 0.7145], ["O", 0.7363, 0.7843, 0.1035], ["Al", 0.4848, 0.1452, 0.5721], ["Al", 0.8194, 0.9873, 0.6962], ["Al", 0.11, 0.4973, 0.9444], ["O", 0.432, 0.7933, 0.145], ["O", 0.2853, 0.7512, 0.9753], ["Ti", 0.2189, 0.2944, 0.7668], ["O", 0.7295, 0.3572, 0.3717], ["Al", 0.9151, 0.7568, 0.5003], ["O", 0.8635, 0.9866, 0.0382], ["O", 0.4487, 0.4094, 0.8814], ["O", 0.9336, 0.5928, 0.5007], ["Ti", 0.7979, 0.8595, 0.9721], ["O", 0.55, 0.204, 0.9326], ["Al", 0.9181, 0.2826, 0.0474], ["O", 0.8932, 0.7694, 0.8847], ["O", 0.8249, 0.372, 0.1648], ["Al", 0.0756, 0.8982, 0.727], ["O", 0.544, 0.4584, 0.3325], ["O", 0.1867, 0.3833, 0.8859], ["O", 0.7352, 0.9831, 0.3753], ["Ti", 0.5733, 0.9519, 0.7481], ["Al", 0.6098, 0.399, 0.4658], ["Al", 0.3942, 0.4841, 0.2925], ["Al", 0.0669, 0.5237, 0.4576], ["O", 0.2726, 0.7629, 0.6722], ["O", 0.3223, 0.5928, 0.7919], ["O", 0.3177, 0.1759, 0.5487], ["O", 0.4794, 0.9913, 0.8723], ["Ti", 0.1948, 0.062, 0.5009], ["O", 0.9722, 0.6467, 0.1027], ["O", 0.3242, 0.9837, 0.0447], ["Al", 0.9571, 0.6753, 0.7858], ["Al", 0.9797, 0.0668, 0.113], ["O", 0.3089, 0.4006, 0.3922], ["O", 0.9444, 0.2024, 0.1847], ["O", 0.8613, 0.3626, 0.5993], ["O", 0.5931, 0.3431, 0.1238], ["Al", 0.8978, 0.0364, 0.4189], ["Al", 0.1777, 0.7684, 0.5323], ["O", 0.0748, 0.5395, 0.302], ["O", 0.0983, 0.9713, 0.1037], ["O", 0.0496, 0.1103, 0.5022], ["O", 0.827, 0.1469, 0.7425], ["O", 0.5987, 0.5889, 0.7699], ["Ti", 0.6082, 0.0515, 0.3104], ["O", 0.5801, 0.1414, 0.7043], ["Al", 0.2313, 0.7192, 0.8271], ["O", 0.5817, 0.6964, 0.2905], ["Ti", 0.646, 0.1971, 0.0766], ["O", 0.3193, 0.7969, 0.4479], ["O", 0.6841, 0.9676, 0.6121], ["Ti", 0.9699, 0.2668, 0.5561], ["O", 0.9752, 0.4263, 0.9998], ["O", 0.6758, 0.5182, 0.5512], ["O", 0.1945, 0.5597, 0.0674], ["Ti", 0.4518, 0.7641, 0.3217], ["O", 0.7534, 0.5326, 0.9723], ["Ti", 0.3658, 0.6509, 0.0834], ["O", 0.6924, 0.3678, 0.778], ["O", 0.1684, 0.9335, 0.5977], ["Al", 0.721, 0.5128, 0.8214], ["O", 0.4772, 0.9356, 0.2974], ["Al", 0.3012, 0.5639, 0.6319], ["O", 0.8068, 0.7723, 0.3764], ["O", 0.4404, 0.9851, 0.6099], ["O", 0.2848, 0.4013, 0.6459], ["O", 0.8506, 0.563, 0.7388], ["O", 0.0624, 0.7957, 0.4161], ["Al", 0.7166, 0.8651, 0.49], ["Al", 0.1979, 0.878, 0.0212], ["Ti", 0.8589, 0.5242, 0.0886], ["Al", 0.3483, 0.3297, 0.5189], ["O", 0.0018, 0.1746, 0.9678], ["Al", 0.4428, 0.9441, 0.1376], ["O", 0.0912, 0.6168, 0.8412], ["O", 0.0114, 0.7643, 0.657], ["Ti", 0.6843, 0.2203, 0.8083], ["O", 0.7744, 0.227, 0.9736], ["O", 0.7116, 0.1689, 0.2302], ["O", 0.2952, 0.1652, 0.8176], ["Ti", 0.3907, 0.109, 0.9366], ["Al", 0.6736, 0.4302, 0.2401], ["O", 0.8833, 0.927, 0.5403], ["O", 0.4853, 0.6274, 0.988], ["Al", 0.8313, 0.2609, 0.2917], ["O", 0.5022, 0.3126, 0.5479], ["O", 0.547, 0.1294, 0.4265]]}, "run_times": ["r²SCAN and HSE06 on the channel in our DFT code, 2 runs (3 to 12 atoms): 17 to 235 s each on 16 vCPUs (AMD EPYC, Intel Xeon).", "melt, quench and vibrations of the glass with PET-MAD, 6 runs (116 atoms): 2,642 to 3,675 s each on 4 vCPUs (AMD EPYC).", "r²SCAN relaxation of the glass in our DFT code, 6 runs (116 atoms): 158 to 396 s each on 16 vCPUs (AMD EPYC, Intel Xeon).", "levels of the glass in our DFT code, once with HSE06 and twice with dielectric-dependent PBE0, 6 runs (116 atoms): 231 to 496 s each on 16 vCPUs (AMD EPYC, Intel Xeon).", "melt and quench of the film with PET-MAD, 16 runs (166 atoms): 1,756 to 3,753 s each on 4 vCPUs (AMD EPYC, Intel Xeon).", "relaxation of the sheet on the film with PET-MAD and D3, 16 runs (202 atoms): 472 to 1,254 s each on 4 vCPUs (AMD EPYC).", "r²SCAN+rVV10 relaxation of the stack in our DFT code, 16 runs (202 atoms): 132 to 558 s each on 16 vCPUs (AMD EPYC, Intel Xeon)."]}